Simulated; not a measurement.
{"formula": "CrZrSe3", "space_group": "R-3", "property": "magnetocrystalline anisotropy and orbital moments", "method": {"name": "r²SCAN with spin–orbit coupling, in the projected form, by second variation, summed by tetrahedra", "program": "dft", "known_error": "On 20 ferromagnetic metals in our tests, given their measured structures and orders, it had the measured easy direction for 16 and the anisotropy constant within a factor of two for 10, but another order can reverse its sign. r²SCAN has no unique form for spins that can tilt. On 60 random magnets with small cells, in the DFT code but with smearing, older PAW data and coarser k-meshes, the spin–orbit part in its multicollinear form, which we trust less, differed from the projected form's by a median of 21%, and had the other sign for 6. In the projected form, second variation came within 10% of self-consistent runs for 56 of the 58 of those that had both."}, "notes": ["The anisotropy is for 0 K, and includes the dipolar energy. We haven't tested the orbital moments against measurements.", "The remaining notes are on the crystal's structure and ground state.", "Without a U, r²SCAN can turn an insulating sulfide or selenide with moments into a metal, as r²SCAN did GaV₄S₈ in our tests, though most such metals had no gap in HSE06 either.", "r²SCAN can give a metal moments that are too large, or that the real one lacks, and can choose the wrong order.", "r²SCAN puts the magnetic metals Cr, Fe and Co too low in energy beside many of their compounds, so this crystal's energy above the hull may be too high."], "caution": "The crystal's structure or ground state is in some doubt; see the notes after the results.", "structure": {"cell": {"a": 6.553, "c": 18.258}, "sites": [["Cr", "6c", 0, 0, 0.1599], ["Zr", "6c", 0, 0, 0.341], ["Se", "18f", 0.0109, 0.3504, 0.4201]], "relaxed_in": "r²SCAN", "starting_structure": "a calculated one from the Alexandria database"}, "values": {"anisotropy_constant_MJ_per_m3": -0.073, "anisotropy_energy_meV_per_magnetic_atom": -0.052, "easy_plane_at_right_angles_to": "c", "direction_is_clear_of_the_k_point_error": true, "field_that_turns_it_out_of_the_plane_T": 0.45, "spin_magnetisation_T": 0.41, "orbital_moments_μB": {"spins along c": {"Cr": -0.002, "Zr": -0.02, "Se": 0.004}, "spins along a": {"Cr": -0.001, "Zr": -0.012, "Se": 0.004}}}, "ground_state": {"method": "r²SCAN", "program": "dft", "energy_above_hull_meV_per_atom": 57, "magnetic_order": "ferromagnetic"}, "notes_on_the_results": {"notes": ["Spin–orbit coupling is added to the collinear state by second variation. In r²SCAN the spin moments within atomic spheres are Cr 3.33, Zr 0.31, Se −0.07 μB. The magnetic atoms are taken to be those of Cr.", "The spins lie in the plane at right angles to c. Along c they cost 0.052 meV per magnetic atom more, so K = −0.073 MJ/m³, to within about 0.002 from the k-points and how they are summed.", "In meV per magnetic atom, the energy along a less that along c is made of −0.0369 from spin–orbit coupling in second variation with smearing, +0.0023 from removing the smearing and −0.0173 from the dipolar fields between the atoms (without a sample's shape). Half the change in each element's spin–orbit energy is Cr −0.0053, Zr −0.0236, Se −0.0084. That splits what two elements cause together equally between them, and would add up to the first part if second order were exact.", "Orbital moments are means over a site's atoms, projected on orthogonalised (Löwdin) atomic orbitals, in second variation, and positive where parallel to the atom's spin.", "As a magnet it has no easy axis, and so no magnetic hardness.", "The dipolar part is summed over the spin density of the run without spin–orbit coupling. It leaves out each atom's field on itself, taking an atom to be all the points that lie nearest to it. With touching spheres as the atoms, it would be −0.0171 meV per magnetic atom, in place of −0.0173.", "In its projected form, r²SCAN sees the spin density only along the direction that is being tested, so a tilt of the spins away from that direction has no exchange field.", "The finest k-mesh has 1,600 points. The directions' energies are summed on it by tetrahedra, which have no smearing but converge more slowly with the k-mesh. The density, the spin and orbital moments and the elements' shares have a Gaussian smearing of 0.1 eV. The PAW data and the cutoff, of 528 eV, are the defaults of the DFT code.", "The remaining notes are on the crystal's structure and ground state.", "The Cr ions lie on a symmetry axis and, by a rough count from the net moment, may have their d level partly filled, and no run started from a Jahn–Teller distortion that alternates from ion to ion. So r²SCAN could have missed a gap that needs such a distortion, or an order of the orbitals or charges."]}, "run_times": {"this_property": ["r²SCAN single point (10 atoms, 200 k-points, spin-polarised): 35 s on 4 vCPUs (Intel Xeon).", "NumPy and SciPy, dipolar sum over the spin density: 9 s on 4 vCPUs (Intel Xeon).", "r²SCAN single point with force-theorem magnetic anisotropy, continued from the converged state, 2 runs (10 atoms, 200 k-points, spin-polarised): 2.0 min and 5.7 min (1,600-point k-mesh for the non-self-consistent bands) on 4 vCPUs (Intel Xeon).", "Together these used 34 vCPU-minutes."]}}